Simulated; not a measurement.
{"formula": "Bi2Se3", "space_group": "Pnma", "property": "point defect", "of": {"defect": "interstitial H"}, "method": {"name": "HSE06 supercell at one k-point, with the atoms held where r²SCAN+rVV10 left them after a search in PBEsol, and corrected for its size", "program": "VASP 6.6.1, with our DFT code for the band gap and the permittivities, and pydefect 0.10.1 for the correction", "known_error": "Hydrogen's levels were 0.09 eV from measured ones on average in eight semiconductors."}, "notes": ["Charges from +1 to −1 were calculated, in a supercell of 60 atoms whose images lie 11.5 Å apart. There, at one mean-value k-point, away from Γ, VASP relaxed twelve defect structures with PBEsol, and then, with r²SCAN+rVV10, the best at each charge that the defect held. A relaxation stops, often at its first step in the second functional, once it is predicted to gain under 4 meV more in the first or 8 meV in the second, and that gain is counted. One that runs out of steps may have up to 50 meV left. The size correction (after Kumagai and Oba) uses a static permittivity of 19 to 109 by axis.", "Only its likeliest places were calculated, so a lower one may have been missed. Only the nearest neighbours are listed, so longer bonds may be left out.", "The remaining notes are on the crystal's structure and ground state.", "A real form can lie above another if it is made at high pressure or temperature. DFT can also misrank two forms, as r²SCAN puts rutile above anatase, and hcp Co above bcc.", "Without spin–orbit coupling, the gap in r²SCAN+rVV10 of a compound of Pb, Bi or Po can be far wider than the real one, as it is in PbTe and Bi₂Te₃.", "With spin–orbit coupling a gap in r²SCAN+rVV10 is usually too narrow, so it needn't be nearer the real one than the gap without."], "caution": "The crystal's structure or ground state is in some doubt; see the notes after the results.", "values": {"host_band_gap_eV": 1.53, "stable_charges": [1, -1], "transition_levels": [{"charges": "+1/-1", "above_valence_band_eV": 1.29, "below_conduction_band_eV": 0.24}]}, "structure": {"cell": {"a": 11.963, "b": 4.121, "c": 11.541}, "sites": [["Bi", "4c", 0.0147, 0.25, 0.171], ["Bi", "4c", 0.3449, 0.25, 0.9614], ["Se", "4c", 0.0534, 0.25, 0.633], ["Se", "4c", 0.2161, 0.25, 0.3027], ["Se", "4c", 0.3745, 0.25, 0.5531]], "relaxed_in": "r²SCAN+rVV10", "starting_structure": "a measured one from the Crystallography Open Database"}, "ground_state": {"method": "r²SCAN+rVV10", "program": "our DFT code", "energy_above_hull_meV_per_atom": 11, "magnetic_order": "none"}, "notes_on_the_results": {"notes": ["VASP then ran HSE06 on two of the defect's structures and on the perfect cell, with the atoms held. Those are the states that were stable in r²SCAN or might become so, and the hybrid hasn't tested any other charge. The valence-band top is the perfect cell's highest level, moved by r²SCAN's step from its k-point to the true top, and the gap of 1.5 eV is HSE06's by our DFT code. These values leave out spin–orbit coupling, which narrows the ground state's gap by 0.48 eV.", "As the Fermi level rises through the gap, the defect's charge goes from +1 to −1. (+1/−1) lies 1.29 eV above the valence-band top and 0.24 eV below the conduction-band bottom. It takes more than one electron at once (negative U), and there the charge 0 lies 0.24 eV higher by a hydrogen-like estimate.", "Counting from the valence-band top, the study from r²SCAN+rVV10's energies, in the same gap, has (+1/−1) at 1.19 eV.", "At a charge of +1, it has 1 Se at 1.49 Å. At a charge of −1, it has 1 Bi at 1.91 Å, and one Bi atom has moved 0.7 Å towards it.", "The remaining notes are on the crystal's structure and ground state.", "The crystal lies 11 meV per atom above another structure of this formula, a measured one (COD 9011965) in space group R-3m.", "The ground state's band edges weren't searched for again with spin–orbit coupling, so its gap with that may be too wide."]}, "run_times": {"this_property": ["Our DFT code, r²SCAN single point (20 atoms, 20 k-points): 21 s on 4 vCPUs (AMD EPYC).", "Our DFT code, r²SCAN single point (20 atoms, 84 k-points): 16 s on 16 vCPUs (AMD EPYC).", "Our DFT code, r²SCAN single point with band energies, 4 runs (20 atoms, 20 k-points): from 13 s (bands at 22 k-points) to 20 s (bands at 55 k-points) on 16 vCPUs (AMD EPYC), summing to 68 s.", "Our DFT code, r²SCAN single point with band energies (20 atoms, 32 k-points, bands at 4 k-points): 22 s on 4 vCPUs (AMD EPYC).", "Our DFT code, HSE06 single point with band energies (20 atoms, 32 k-points, bands at 5 k-points): 4.8 min on 32 vCPUs (AMD EPYC).", "Our DFT code, r²SCAN DFPT Γ-point phonons, permittivity and Born charges with their ground state (20 atoms, 40 k-points, further k-points of its own for the field's response): 4.8 min on 16 vCPUs (AMD EPYC).", "pydefect, finite-size charge corrections, 14 runs: 2 to 3 s each on 4 vCPUs, summing to 29 s.", "Its runs, timed or not, include those on the perfect crystal, and the semilocal search for the defect's structures."]}}